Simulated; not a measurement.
{"step": "SiCl3N(CH3)2* → N(CH3)2* + SiCl3*", "face": "NiSi(111)", "about": "Part of a network of reactions for the thermal atomic layer deposition of NiSi on itself. The slab was cut from the crystal at rev-vdW-DF2's lattice (a = 5.156, b = 3.364, c = 5.600 Å), and is 8.2 Å thick, with its lowest 57% of atoms held and Ni and Si outermost. In rev-vdW-DF2 it had the lowest surface energy, by only 1 to 3%, of 39 endings of 9 low-index faces that aren't polar, each in its smallest cell, at chemical potentials midway between those of the film's equilibria with its two neighbouring solids. In rev-vdW-DF2's tests of this slab with Cl, CO and an adatom, a finer k-mesh than the energies' moved an energy of adsorption by up to 0.01 eV (0.8%), a wider cell (where the site was the same) by 0.009 eV (0.7%), and more held layers by 0.03 eV (2.3%), where the percentages are of those energies' mean size.", "method": "Plane-wave PAW DFT in our DFT code. rev-vdW-DF2 made the structures and vibrations, from starts that learned potentials proposed, and r²SCAN+rVV10, optB88-vdW and RPBE are single points on those structures. optB88-vdW is close kin to rev-vdW-DF2, so their agreement shows little, and RPBE has no dispersion, so it binds large fragments too weakly. A star marks what is adsorbed. Each fragment is alone in its cell on a clean face, where a film that grows is crowded and rough. Energies are electronic, with no zero-point energy unless they say so. The slab is Ni42Si48, with its lowest 51 atoms held, in a cell of 1.16 nm² by 27.5 Å, with a dipole correction. Its k-mesh is 2×2 shifted for structures and 3×3 shifted for energies, which are extrapolated from a Gaussian smearing of 0.2 eV. Each energy had a search for lower electronic states. rev-vdW-DF2's also tested for a magnet, and the other methods have spin only where it found one. Wavenumbers are with the slab held still, so by the reduced mass the stretch of a bond to one of its atoms is too low, by up to about half where that atom is much the lighter. Reactants and products are each at their lowest found, and apart, from runs that aren't among those timed here. For a metal complex that any cycle doses, a whole silane, H2, O2, O3 and N2O, that is only among the forms in which it lands from the gas. Free molecules and solids were relaxed in rev-vdW-DF2 too, in cells and meshes of their own, and each method has one cutoff for them and the slab. Atoms count as bonded within 1.22 times the sum of their covalent radii plus 0.1 Å, and hollows of different stacking aren't told apart.", "search": "The learned potential PET-MAD began 36 scans and 80 guesses with the bonds half made, and refined the lowest. Another learned potential climbed from 32 copies of the lowest tops. DFT tried 1 of the lowest paths, and a lower one may exist. Moves between sites and conformers are taken to be faster than the step. One calculator jumped between all these structures, which is the likely cause of any warning on its trajectory's energy.", "known_errors": ["Against 15 barriers of small molecules on Ru, Rh, Ir and NiAl, derived from measurements (three are those of functionals that match molecular beams, one of them RPBE), the mean absolute error was 0.41 eV (46% of the mean size) in rev-vdW-DF2, 0.50 (55%) in r²SCAN+rVV10, 0.35 (39%) in optB88-vdW and 0.16 (18%) in RPBE. On average rev-vdW-DF2 put the 7 from the gas 0.56 eV (77%) too low, the 5 splittings on the surface 0.29 eV (31%) too low and the 3 recombinations 0.28 eV (22%) too high. In rev-vdW-DF2, 29 differences between them of over 0.2 eV (0.87 on average) were 58% off, and 86% had the right sign. So rev-vdW-DF2 missed our pass mark (0.2 eV and 25%, with differences under 50% off and 85% right in sign). RPBE met it. Trends between faces are barely tested. No measured case had a halogen, a precursor or a large ligand, or was on Mo or a silicide.", "A random 162 steps were searched again on PET-MAD alone, about three times as hard and from another seed. In rev-vdW-DF2 its top was over 0.1 eV lower (about 14% of a typical barrier) in 24, and that much higher in 11. Only 10 of the lower ones were converged saddles that lead to the products, and those were at most 0.5 eV lower.", "As a test of the program alone, VASP made r²SCAN+rVV10 single points on the same structures for 1099 steps of smaller fragments without spin. Its barriers differed from our DFT code's by a mean 0.004 eV (0.6% of their mean size), and by at most 0.03."], "outcome": "On the lowest proposed path DFT couldn't converge this step's saddle, so the barrier is only an estimate, which may be too high or too low. The top is no stationary point: DFT relaxed it with its reacting coordinates held where PET-MAD's path was highest, and with springs on any other bond within the adsorbate that was about to part. Its distances from the slab were held too, as a first relaxation slid away from that point or was otherwise unsound. ", "reaction_energy_eV": {"rev-vdW-DF2": -1.07, "r²SCAN+rVV10": -1.1, "optB88-vdW": -1.1, "RPBE": -1.31, "range": "0.24 eV, 21% of their mean size (0.03 eV without RPBE)", "signs": "agree"}, "in_rev-vdW-DF2": {"apart": {"SiCl3N(CH3)2*": "N to 1 Si", "N(CH3)2*": "N to 1 Si", "SiCl3*": "Si to 1 Si"}, "at_the_top": {"bonds_to_the_slab_Å": {"N5–Si(s)": [1.93]}, "own_bonds_Å": {"C1–N5": 1.48, "N5–C6": 1.48, "N5–Si10": 2.35, "Si10–Cl11": 2.03, "Si10–Cl12": 2.05, "Si10–Cl13": 2.03}, "bader_charge_e": -0.2, "bader_charges_e": {"C1": 0.27, "N5": -1.29, "C6": 0.26, "Si10": 2.5, "Cl11": -0.72, "Cl12": -0.71, "Cl13": -0.72}, "work_function_eV": {"clean": 4.92, "with_it": 3.82}, "largest_move_of_a_slab_atom_Å": 0.11, "wavenumbers_cm-1": "204i 27 40 49 71 84 90 93 141 171 188 237 253 269 291 308 339 403 483 579 611 854 993 1064 1106 1122 1195 1374 1395 1415 1423 1434 1443 2895 2910 2974 2988 3013 3026", "structure_Å": "C1 0.00 0.00 2.46; H2 -0.15 0.02 3.55; H3 -0.77 0.63 1.98; H4 0.99 0.40 2.20; N5 -0.13 -1.39 1.96; C6 -1.40 -1.97 2.45; H7 -2.24 -1.41 2.00; H8 -1.47 -1.88 3.54; H9 -1.48 -3.02 2.15; Si10 1.50 -2.57 3.17; Cl11 3.39 -1.95 2.77; Cl12 0.98 -2.02 5.07; Cl13 1.16 -4.55 2.91; Si(s) 0.31 -1.64 0.10"}}, "notes": ["SiCl3N(CH3)2* is taken as it lands from the gas, with no full bond from its Si to the slab. A form with one may be much lower, and may be the one in which it lands on another face.", "Past the top further bonds part, to give N(CH3)2* + SiCl2* + Cl*, so the path doesn't end at the equation's products, and any backward rate follows only from detailed balance.", "In RPBE the reactant lies above the free molecule at this structure, so that method's rates here mean little."], "run_times": ["a search for a fragment's poses with the learned potential PET-MAD (103 atoms): 838 s on 16 vCPUs (AMD EPYC).", "a search for a step's saddles with the learned potential PET-MAD (103 atoms): 3,077 s on 16 vCPUs (AMD EPYC).", "rev-vdW-DF2 search for a saddle and its ends in our DFT code, with the learned potential PET-MAD choosing the steps (103 atoms): 7,691 s on 16 vCPUs (Intel Xeon).", "rev-vdW-DF2 relaxation of a slab in our DFT code (90 atoms): 40 s on 16 vCPUs (AMD EPYC).", "rev-vdW-DF2 single point on a slab in our DFT code, with a search for lower electronic states, 3 runs (90 to 103 atoms): 25 to 379 s each on 16 vCPUs (AMD EPYC, Intel Xeon).", "r²SCAN+rVV10 single point on a slab in our DFT code, with a search for lower electronic states, 2 runs (90 to 103 atoms): 171 to 407 s each on 16 vCPUs (AMD EPYC, Intel Xeon).", "optB88-vdW single point on a slab in our DFT code, with a search for lower electronic states, 2 runs (90 to 103 atoms): 38 to 46 s each on 16 vCPUs (AMD EPYC).", "RPBE single point on a slab in our DFT code, with a search for lower electronic states, 2 runs (90 to 103 atoms): 40 to 57 s each on 16 vCPUs (AMD EPYC, Intel Xeon).", "searches for saddles and their ends with a learned potential, and not DFT (103 atoms): 29 s on one shared H100.", "rev-vdW-DF2 relaxation of a held top in our DFT code, with the learned potential PET-MAD choosing the steps (103 atoms): 210 s on 16 vCPUs (Intel Xeon).", "rev-vdW-DF2 force constants of an adsorbate by finite differences in our DFT code, 3 runs (103 atoms): 505 to 1,553 s each on 16 vCPUs (AMD EPYC, Intel Xeon)."]}